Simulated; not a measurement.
{"formula": "InGaSe2", "space_group": "I4/mcm", "property": "Bader charges", "method": {"name": "r²SCAN+rVV10, with Bader's analysis of the density", "program": "our DFT code", "known_error": "In our tests on over 100 crystals, our DFT code's and VASP's mean charges of an element differed by 0.01 e in the median, and by about 0.3 e at most, in perchlorates, where our DFT code's match a calculation with all the electrons."}, "notes": ["A Bader charge is not an oxidation state: in a salt it's usually smaller, and in an alloy it also counts how the atoms share the space.", "Our own script averages the atoms' charges, and gives any maximum of the density on a bond between two like atoms of a non-metal or metalloid to those atoms.", "Electrons between the atoms, as in an electride, count as an atom's unless the density has a maximum there.", "The remaining notes are on the crystal's structure and ground state.", "A crystal with this formula and space group has been made, but this one began from another, predicted structure, and needn't have the same arrangement of atoms."], "caution": "The crystal's structure or ground state is in some doubt; see the notes after the results.", "values": {"mean_charges_e": {"In": 0.56, "Ga": 1.07, "Se": -0.81}, "mean_basin_volumes_Å3": {"In": 25.4, "Ga": 13.8, "Se": 30.6}}, "structure": {"cell": {"a": 8.15, "c": 6.045}, "sites": [["In", "4c", 0, 0, 0], ["Ga", "4b", 0, 0.5, 0.25], ["Se", "8h", 0.163, 0.663, 0]], "relaxed_in": "r²SCAN+rVV10", "starting_structure": "a calculated one from the Alexandria database"}, "ground_state": {"method": "r²SCAN+rVV10", "program": "our DFT code", "energy_above_hull_meV_per_atom": 38, "magnetic_order": "none"}, "notes_on_the_results": {"notes": ["The remaining notes are on the crystal's structure and ground state.", "Learned potentials relaxed some other structures of this formula and put them higher, and DFT didn't calculate them, so one may still be lower."]}, "run_times": {"this_property": ["Our DFT code, r²SCAN+rVV10 single point with Bader charges (8 atoms, 8×8×8 k-mesh): 23 s on 4 vCPUs (AMD EPYC)."]}}